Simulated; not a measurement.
{"material": "amorphous SiO₂/largely crystalline HfO₂ with an oxide layer of 75% Ba and 25% Mg", "family": "dipole layers between amorphous silica and largely crystalline hafnia", "design": {"dopant": "Ba", "codopant": "Mg", "share": 25}, "added_cations_1e14_per_cm2": {"Ba": 5.44, "Mg": 1.81}, "method": "Learned potentials made this structure. NEP89 quenched the two films, and PET-MAD relaxed them, and then, with every mass set to 25 u, melted the middle of the stack at 5000 K, held it at 3200 K for 4.5 ps, cooled it to 1400 K in 9 ps and then to 100 K, and relaxed it. r²SCAN at 500 eV (PAW, Γ point, dipole correction) then relaxed it for up to 12 steps, towards 0.12 eV/Å. Atoms tagged 0 stayed where the potentials put them, and those tagged 2 moved as one body. The undoped stacks' and crystalline oxides' values were calculated beforehand in the DFT code, with the same PAW files. A threshold shift is the vacuum step of a blank, which is the same stack with a layer of HfO₂, less this stack's.", "check_against_measurements": "This method missed its check: for six elements, differences between mean shifts were 0.32 V off, where 0.25 was allowed and predicting no change gives 0.44. That supports a large change's direction, and not its size. The other quantities are unchecked. No measured shift was compared for Ba.", "limits": "There is no silicon channel, gate metal or fixed charge, and the layer was put at the interface by hand. The potentials have no explicit long-range electrostatics. PET-MAD's energies favour large dipoles more than r²SCAN's do, so it probably exaggerates differences between layers. The slab's free faces can set its gap. The melt's height is fixed by an assumed volume for each oxide, which the added thickness mostly repeats.", "note": "This is one small glass. Its step scatters from glass to glass by 0.6 to 1.2 V, depending on the layer, so only the mean of many is a prediction. A state's shares are as the DFT code divides it among the atoms, and another division would give other shares.", "zero_of_the_shifts": "The blank only adds HfO₂ to HfO₂, which should shift nothing, yet its vacuum step lies 0.26 ± 0.05 V from that of the stack with no layer, for an unknown cause. So the zero of these shifts is unsure by about that much, and those from the blank were mostly more negative than the measured ones.", "threshold_shift_of_all_cells_V": {"mean": -1.314, "standard_error": 0.082, "cells": 126, "mean_from_the_stack_with_no_layer": -1.048}, "r2SCAN": {"vacuum_step_hafnia_less_silica_eV": -0.074, "slab_gap_eV": 3.915, "highest_filled_state_shares": {"O": 0.95, "Si": 0.0, "Hf": 0.04, "Ba": 0.0, "Mg": 0.0}, "lowest_empty_state_shares": {"O": 0.67, "Si": 0.26, "Hf": 0.0, "Ba": 0.05, "Mg": 0.01}, "threshold_shift_V": -1.221, "largest_force_left_eV_per_angstrom": 0.143, "dopants": {"Ba": {"effective_coordination_number": 5.37, "oxygen_bond_angstrom": 2.733, "share_of_its_oxygens_on_Si": 0.74, "share_of_its_oxygens_on_Hf": 0.44}, "Mg": {"effective_coordination_number": 4.19, "oxygen_bond_angstrom": 2.068, "share_of_its_oxygens_on_Si": 0.44, "share_of_its_oxygens_on_Hf": 0.56}}, "Si_O_Si_bridges": 40, "oxygens_on_one_Si": 16, "O_O_bonds": 0}, "structure_from_the_learned_potentials": {"cell_angstrom": [10.5, 10.5, 29.0], "elements": "O O Si O O O O Si O O O Si O O O Si O Si Si O O O O O O O Si O Si Si O O O Si O O Si O Si O Si O O O O Si O O Si O Si O O O O Si O O Si O O Si Si O O Si Si O Si Si O O O O Hf O O O O O O O O O Hf Hf O Hf Hf O O Hf O Hf O O O Hf O Hf Hf O O O O O O Hf Hf O O O Hf Hf O O Hf O Hf O O Hf O O O Hf O O O O Hf Hf O Hf O O O Hf O O O O Hf Hf O O O O Ba O O Mg Ba O O Ba Mg Ba Ba Ba", "tags": "1000100110000110010010110010011010101111100110011111001110000100111100112212111222122212111221121121212122212211121212112222122111122211211121211111111111111111", "positions_angstrom": [[6.39, 8.556, 9.784], [10.329, 9.98, 5.325], [3.38, 1.358, 6.028], [6.757, 5.049, 8.222], [0.701, 9.305, 9.795], [6.169, 8.656, 5.525], [4.841, 9.188, 7.707], [10.455, 8.893, 13.592], [3.342, 0.042, 12.228], [3.032, 5.545, 5.1], [8.821, 7.913, 5.401], [7.364, 7.682, 6.068], [7.902, 3.769, 6.253], [8.403, 7.029, 10.021], [2.514, 2.669, 9.884], [0.332, 0.782, 6.143], [10.494, 8.426, 7.433], [3.841, 2.224, 9.105], [10.331, 9.633, 8.522], [9.469, 2.91, 8.249], [8.69, 4.522, 10.279], [4.723, 3.605, 8.849], [4.66, 6.613, 8.942], [4.601, 1.123, 10.052], [10.488, 4.592, 6.545], [1.016, 7.548, 5.134], [9.931, 3.825, 9.526], [3.54, 8.05, 5.762], [9.413, 3.357, 6.688], [7.294, 4.983, 16.418], [2.175, 0.913, 14.505], [0.295, 0.471, 7.747], [0.094, 2.92, 10.677], [10.304, 8.426, 5.803], [2.579, 2.582, 16.674], [1.853, 0.997, 5.708], [2.446, 8.16, 15.191], [5.903, 10.226, 11.993], [1.669, 3.199, 11.187], [7.845, 6.046, 12.418], [2.003, 0.609, 12.937], [9.912, 2.078, 5.821], [6.963, 6.157, 5.764], [6.181, 5.323, 10.612], [0.64, 4.84, 9.0], [3.625, 4.202, 5.866], [1.872, 6.428, 7.265], [10.402, 7.471, 12.838], [7.842, 8.268, 9.151], [4.04, 8.987, 10.268], [5.446, 5.095, 9.176], [1.203, 8.79, 18.8], [3.558, 1.579, 7.635], [3.666, 2.724, 5.176], [1.702, 2.065, 12.345], [4.951, 8.283, 9.09], [0.8, 10.03, 12.68], [4.324, 0.111, 5.561], [2.386, 6.914, 5.782], [5.187, 4.408, 6.233], [7.48, 7.823, 7.668], [4.562, 10.381, 11.144], [4.714, 9.126, 6.106], [2.556, 3.998, 7.089], [3.227, 7.56, 13.926], [7.776, 5.747, 10.862], [9.398, 3.594, 14.83], [9.022, 9.58, 13.82], [6.7, 4.818, 6.61], [1.29, 4.928, 7.501], [0.879, 8.612, 14.912], [8.738, 9.619, 9.076], [6.418, 5.666, 23.836], [1.168, 8.42, 22.075], [4.705, 0.374, 19.63], [1.16, 5.693, 21.884], [8.144, 4.854, 17.892], [5.214, 1.517, 17.931], [3.011, 9.508, 15.971], [4.672, 8.422, 22.064], [4.67, 0.447, 21.879], [6.418, 0.416, 23.831], [6.415, 6.337, 16.284], [2.916, 5.668, 23.83], [9.921, 9.54, 22.373], [8.166, 1.703, 23.468], [2.935, 4.569, 20.292], [8.167, 6.952, 23.466], [1.429, 0.275, 19.738], [3.077, 9.652, 20.287], [6.476, 4.485, 20.196], [4.668, 1.705, 23.462], [4.667, 3.171, 22.073], [6.691, 8.176, 17.356], [8.651, 7.732, 17.05], [9.918, 8.105, 23.9], [2.716, 0.18, 18.051], [7.898, 0.55, 19.842], [6.416, 8.108, 23.887], [8.164, 5.888, 19.76], [4.668, 6.957, 23.457], [10.487, 10.382, 17.056], [6.416, 2.857, 23.897], [6.271, 1.773, 20.123], [1.164, 3.168, 22.072], [9.915, 5.663, 23.836], [8.174, 8.417, 22.075], [3.04, 8.512, 18.012], [9.913, 4.287, 22.366], [9.914, 2.855, 23.893], [0.015, 4.466, 14.041], [2.526, 7.143, 16.472], [9.953, 3.461, 18.327], [2.914, 4.288, 22.366], [9.868, 10.134, 20.09], [2.921, 8.107, 23.887], [4.682, 5.707, 19.759], [9.921, 0.415, 23.845], [1.669, 0.753, 16.476], [6.424, 6.855, 19.126], [2.915, 2.856, 23.893], [2.921, 9.54, 22.362], [8.173, 0.441, 21.888], [4.669, 5.692, 21.88], [3.202, 6.914, 19.232], [1.166, 1.704, 23.465], [2.922, 0.416, 23.829], [0.775, 2.0, 18.757], [3.078, 1.756, 19.956], [9.712, 7.111, 19.577], [6.334, 3.072, 18.547], [6.418, 4.288, 22.367], [8.164, 3.164, 22.073], [1.165, 6.954, 23.464], [9.602, 4.377, 20.13], [8.293, 2.138, 18.541], [8.165, 5.691, 21.884], [2.694, 3.246, 18.658], [1.152, 4.599, 18.313], [6.341, 9.269, 15.717], [1.163, 0.445, 21.884], [4.945, 9.15, 18.191], [6.424, 9.54, 22.362], [9.741, 8.76, 18.33], [4.557, 4.228, 18.367], [9.937, 3.035, 16.273], [6.382, 9.778, 20.323], [8.372, 4.919, 15.162], [4.845, 0.897, 15.593], [8.71, 2.407, 13.997], [2.06, 4.632, 11.724], [1.332, 5.998, 19.819], [8.371, 0.607, 15.945], [6.534, 3.541, 16.464], [7.896, 9.776, 18.26], [8.683, 0.846, 11.933], [9.388, 5.982, 13.545], [2.348, 4.742, 14.809], [5.999, 7.922, 13.597], [1.723, 7.365, 10.962]]}, "structure_after_r2SCAN": {"cell_angstrom": [10.5, 10.5, 29.0], "elements": "O O Si O O O O Si O O O Si O O O Si O Si Si O O O O O O O Si O Si Si O O O Si O O Si O Si O Si O O O O Si O O Si O Si O O O O Si O O Si O O Si Si O O Si Si O Si Si O O O O Hf O O O O O O O O O Hf Hf O Hf Hf O O Hf O Hf O O O Hf O Hf Hf O O O O O O Hf Hf O O O Hf Hf O O Hf O Hf O O Hf O O O Hf O O O O Hf Hf O Hf O O O Hf O O O O Hf Hf O O O O Ba O O Mg Ba O O Ba Mg Ba Ba Ba", "tags": "1000100110000110010010110010011010101111100110011111001110000100111100112212111222122212111221121121212122212211121212112222122111122211211121211111111111111111", "positions_angstrom": [[6.383, 8.534, 9.763], [10.329, 9.98, 5.325], [3.38, 1.358, 6.028], [6.757, 5.049, 8.222], [0.623, 9.338, 9.848], [6.169, 8.656, 5.525], [4.841, 9.188, 7.707], [10.631, 8.546, 13.449], [3.524, 0.152, 12.205], [3.032, 5.545, 5.1], [8.821, 7.913, 5.401], [7.364, 7.682, 6.068], [7.902, 3.769, 6.253], [8.394, 7.058, 10.046], [2.506, 2.464, 9.845], [0.332, 0.782, 6.143], [10.494, 8.426, 7.433], [3.891, 2.183, 9.105], [10.331, 9.633, 8.522], [9.469, 2.91, 8.249], [8.701, 4.549, 10.207], [4.723, 3.605, 8.849], [4.649, 6.604, 8.928], [4.744, 1.104, 9.99], [10.488, 4.592, 6.545], [1.016, 7.548, 5.134], [9.944, 3.836, 9.506], [3.54, 8.05, 5.762], [9.413, 3.357, 6.688], [7.508, 4.49, 16.201], [2.171, 0.79, 14.386], [0.295, 0.471, 7.747], [0.083, 2.901, 10.62], [10.304, 8.426, 5.803], [2.986, 2.151, 16.52], [1.853, 0.997, 5.708], [2.657, 7.899, 14.845], [6.009, 10.124, 11.924], [1.668, 3.011, 11.147], [7.911, 5.932, 12.41], [2.074, 0.417, 12.842], [9.912, 2.078, 5.821], [6.963, 6.157, 5.764], [6.19, 5.352, 10.605], [0.662, 4.841, 8.996], [3.625, 4.202, 5.866], [1.872, 6.428, 7.265], [10.518, 7.161, 12.64], [7.84, 8.273, 9.146], [4.049, 9.002, 10.245], [5.447, 5.091, 9.18], [1.47, 8.285, 18.473], [3.558, 1.579, 7.635], [3.666, 2.724, 5.176], [1.473, 1.732, 12.151], [4.944, 8.275, 9.08], [1.092, 9.638, 12.595], [4.324, 0.111, 5.561], [2.386, 6.914, 5.782], [5.187, 4.408, 6.233], [7.48, 7.823, 7.668], [4.679, 10.368, 11.095], [4.714, 9.126, 6.106], [2.556, 3.998, 7.089], [3.368, 7.531, 13.464], [7.8, 5.736, 10.848], [9.651, 3.214, 14.567], [9.243, 9.303, 13.638], [6.7, 4.818, 6.61], [1.29, 4.928, 7.501], [1.024, 8.147, 14.761], [8.715, 9.634, 9.021], [6.707, 5.147, 23.564], [1.457, 7.901, 21.803], [4.992, -0.153, 19.371], [1.448, 5.173, 21.612], [8.406, 4.343, 17.646], [5.517, 0.994, 17.686], [3.172, 9.239, 15.648], [4.961, 7.903, 21.791], [4.959, -0.072, 21.606], [6.707, -0.103, 23.559], [6.608, 5.827, 16.13], [3.204, 5.148, 23.558], [10.21, 9.021, 22.101], [8.455, 1.184, 23.196], [3.202, 4.109, 20.028], [8.456, 6.433, 23.193], [1.698, -0.258, 19.484], [3.345, 9.118, 20.01], [6.768, 3.982, 19.935], [4.957, 1.186, 23.19], [4.956, 2.652, 21.801], [6.948, 7.711, 17.059], [8.92, 7.271, 16.653], [10.207, 7.586, 23.628], [2.989, -0.305, 17.821], [8.194, 0.015, 19.573], [6.705, 7.588, 23.615], [8.442, 5.396, 19.509], [4.956, 6.438, 23.185], [10.686, 9.952, 16.803], [6.704, 2.338, 23.625], [6.577, 1.258, 19.877], [1.453, 2.649, 21.8], [10.204, 5.144, 23.564], [8.463, 7.898, 21.803], [3.316, 8.054, 17.702], [10.202, 3.768, 22.093], [10.203, 2.336, 23.621], [0.197, 4.16, 13.787], [2.906, 6.806, 16.054], [10.236, 2.975, 18.066], [3.203, 3.769, 22.093], [10.151, 9.623, 19.801], [3.21, 7.587, 23.614], [4.995, 5.249, 19.49], [10.21, -0.105, 23.572], [1.857, 0.407, 16.352], [6.719, 6.37, 18.898], [3.204, 2.337, 23.62], [3.21, 9.02, 22.089], [8.462, -0.078, 21.615], [4.958, 5.173, 21.608], [3.503, 6.4, 18.852], [1.455, 1.184, 23.192], [3.211, -0.104, 23.557], [1.098, 1.49, 18.406], [3.349, 1.236, 19.75], [9.964, 6.615, 19.228], [6.63, 2.553, 18.33], [6.707, 3.769, 22.095], [8.453, 2.644, 21.801], [1.454, 6.435, 23.192], [9.924, 3.881, 19.853], [8.611, 1.631, 18.287], [8.454, 5.172, 21.611], [3.019, 2.74, 18.498], [1.462, 4.12, 17.974], [6.549, 8.858, 15.487], [1.452, -0.074, 21.611], [5.211, 8.643, 17.942], [6.713, 9.021, 22.09], [10.008, 8.268, 17.961], [4.864, 3.718, 18.158], [10.302, 2.675, 15.991], [6.673, 9.262, 20.048], [8.571, 4.47, 14.948], [5.028, 0.679, 15.287], [8.974, 2.007, 13.777], [2.192, 4.404, 11.645], [1.63, 5.497, 19.536], [8.541, 0.223, 15.704], [6.791, 3.021, 16.228], [8.156, 9.246, 17.986], [9.222, 0.557, 11.656], [9.519, 5.701, 13.458], [2.293, 4.33, 15.246], [6.107, 7.785, 13.273], [1.936, 7.154, 10.995]]}, "run_times": ["melt and quench of 2 cells with the learned potential PET-MAD, 64 runs (160 atoms): 1,938 to 5,224 s each on 4 vCPUs (AMD EPYC, Intel Xeon).", "r²SCAN relaxation, 127 runs (160 atoms): 118 to 1,087 s each on 16 vCPUs (AMD EPYC, Intel Xeon).", "HSE06 single point, 4 runs (160 atoms): 480 to 941 s each on 16 vCPUs (AMD EPYC, Intel Xeon)."]}